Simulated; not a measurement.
{"formula": "Cr2S3", "space_group": "P2_1/m", "property": "relaxed structure and formation energy", "method": {"name": "r²SCAN", "program": "dft", "known_error": "On compounds other than oxides and halides in our tests, it missed measured formation enthalpies by 0.06 eV per atom and volumes by 1.6% on average. Its competing phases and elements may have used any of our builds. Put on one zero, their energies agreed within 0.13 meV per atom in nine of ten, but about one magnetic run in fifty ended in another state."}, "notes": ["A learned potential took the relaxation's first steps, and DFT finished it. No distortion of lower symmetry was looked for, except any that an order of spins or orbitals brings, so the crystal may be unstable against one.", "The hull is built from a list of measured and predicted phases of these elements, in the same method. Most of those were relaxed by a learned potential and then loosely by DFT, which in a few left the potential's cell as it was.", "In our tests the cohesive energies of 22 transition metals missed by 0.4 eV per atom on average, and a compound carries its elements' errors in proportion.", "A label such as Cr1 counts that element's sites, in the structure's order.", "The formation energy is relative to antiferromagnetic bcc Cr and orthorhombic S₈.", "Its gap is called direct or indirect in the zone of the magnetic cell, which is twice as large as the crystal's primitive cell and folds its bands.", "r²SCAN can choose the wrong magnetic order, or give one to a crystal that really has none."], "caution": "Some of these results are doubtful; see the notes after them.", "structure": {"cell": {"a": 6.011, "b": 3.449, "c": 8.68, "beta": 102.9}, "sites": [["Cr", "2e", 0.1369, 0.25, 0.1595], ["Cr", "2e", 0.2728, 0.25, 0.5109], ["S", "2e", 0.5232, 0.25, 0.334], ["S", "2e", 0.7715, 0.25, 0.9963], ["S", "2e", 0.962, 0.25, 0.652]], "relaxed_in": "r²SCAN", "before_relaxation": {"source": "a calculated one from the Alexandria database", "space_group": "P2_1/m", "cell": {"a": 6.109, "b": 3.453, "c": 8.72, "beta": 103.42}, "sites": [["Cr", "2e", 0.1397, 0.25, 0.1572], ["Cr", "2e", 0.2682, 0.25, 0.5178], ["S", "2e", 0.5137, 0.25, 0.3396], ["S", "2e", 0.7747, 0.25, 0.9974], ["S", "2e", 0.96, 0.25, 0.6536]]}}, "values": {"formation_energy_eV_per_atom": -1.032, "energy_above_hull_meV_per_atom": 13, "cohesive_energy_eV_per_atom": 4.2, "band_gap_eV": 1.0, "gap_is_direct": false, "least_direct_gap_eV": 1.21, "density_g_per_cm3": 3.79, "volume_Å3_per_atom": 17.54, "magnetic_order": "antiferromagnetic", "kind_of_order_is_decided_in_this_method": true, "net_moment_μB_per_formula_unit": 0.0, "dimensions_of_bonding": 3, "is_polar": false, "nearest_neighbours_Å": {"Cr–S": 2.33}, "neighbours": {"Cr1": "6 S (3 at 2.33, 1 at 2.47 and 2 at 2.54 Å) and 1 Cr at 2.98 Å [CrS₆ octahedron, angles 86 to 95°]", "Cr2": "6 S at 2.36 to 2.46 Å and 1 Cr at 2.98 Å [CrS₆ octahedron, angles 83 to 94°]", "S1": "4 Cr (2 at 2.36, 1 at 2.38 and 1 at 2.47 Å)", "S2": "3 Cr at 2.33 Å", "S3": "5 Cr (1 at 2.45, 2 at 2.46 and 2 at 2.54 Å)"}, "lowest_mixture_of_other_formulas": [{"formula": "Cr19S30", "space_group": "P-1", "share_of_atoms": 0.7, "formation_energy_eV_per_atom": -0.981, "structure_is_from": "the Materials Project"}, {"formula": "Cr3S4", "space_group": "C2/m", "share_of_atoms": 0.3, "formation_energy_eV_per_atom": -1.019, "structure_is_from": "the Materials Project"}], "energy_above_that_mixture_meV_per_atom": -39}, "measured": ["Measured on Cr2S3 (phase not stated): band gap 0.9 eV (n-type).", "Measured on Cr2S3 (R-3): band gap 0.98 eV (powder, UV-Vis absorption).", "Measured on Cr2S3 (phase not stated): cohesive energy 4.05 eV per atom (heats of formation).", "Measured on Cr2S3 (trigonal): density 3.6 g/cm³ (powder, pyknometric).", "Measured on Cr2S3 (rhombohedral, R-3): density 3.77 g/cm³.", "Measured on Cr2S3 (phase not stated): density 3.77 g/cm³ (292 K).", "Measured on Cr2S3 (phase not stated): formation enthalpy -432.3 kJ/mol (298.15 K)."], "notes_on_the_results": {"notes": ["Through its 6 S, Cr1 shares a face with 1 Cr, edges with 4 Cr, and corners with 6 Cr (Cr–S–Cr 130 to 131°). Through its 6 S, Cr2 shares a face with 1 Cr, edges with 6 Cr, and corners with 6 Cr (Cr–S–Cr 130 to 131°).", "The crystal lies 13 meV per atom above another structure of this formula, a measured one (COD 9007441) in space group R-3. That structure has a formation energy of −1.044 eV per atom and 17.2 Å³ per atom, and is listed with 10 atoms in its primitive cell. On its own mesh of k-points, that structure's gap is 0.8 eV in r²SCAN (a full calculation may find another magnetic order, and a gap that differs by about 1 eV).", "Against the structure on which the magnetic orders were first compared, the lowest one's relaxation strains the crystal by up to 1.2% and shifts atoms by up to 0.08 Å.", "Without a U, the gap in r²SCAN of a compound with moments on an open d shell can be several times too narrow."]}, "run_times": {"relaxation_and_ground_state": ["The learned potential PET-OMat, first guess at the structure, which DFT may not use (10 atoms): 9 s on 4 vCPUs (AMD EPYC).", "r²SCAN single point, 18 runs: from 7 s (10 atoms, 72 k-points, light settings) to 16 s (20 atoms, 36 k-points, spin-polarised, light settings) on 4 vCPUs (AMD EPYC), summing to 3.8 min.", "r²SCAN single point, 17 runs (spin-polarised): from 4 s (20 atoms, 40 k-points, light settings) to 14 s (10 atoms, 216 k-points) on 16 vCPUs, summing to 2.4 min.", "r²SCAN relaxation, 4 runs (spin-polarised): from 8 s (10 atoms, 100 k-points, 5 steps) to 13 s (20 atoms, 30 k-points, 6 steps) on 16 vCPUs (AMD EPYC), summing to 44 s.", "r²SCAN single point with band energies, 3 runs (20 atoms, 108 k-points, spin-polarised): from 15 s (bands at 30 k-points) to 23 s (bands at 69 k-points) on 16 vCPUs (AMD EPYC), summing to 57 s.", "Together these used 80 vCPU-minutes."]}}